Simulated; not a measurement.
{"formula": "MgPtIn", "space_group": "P-62m", "property": "orbital make-up of the electronic states", "method": {"name": "r²SCAN, with Löwdin's projections of the states", "program": "our DFT code", "known_error": "In our tests on 61 crystals, our DFT code and VASP agreed within 0.05 eV on a centre and 1 point on a share nine times in ten, but another choice of orbitals often changes a share by 10 to 60% of itself, and typically moves a centre by 0.1 eV, or by 0.3 for an early metal's d and 0.7 for a metal's p."}, "notes": ["Our DFT code projects the states on free atoms' orbitals, made orthogonal by Löwdin's method, and our own script averages over energy, so counts and shares are approximate.", "A shell's centre is the mean energy of the middle 80% of its filled states, over all its element's atoms, and its marks are the means around their 10% and 90% points. Its count includes its share of the bonds, so a formally empty shell has one too.", "Energies are from the Fermi level, and states are counted down to −12 eV, or −17 for In 5s and In 5p. A shell may have gaps between its marks, so its centre is a mean and needn't be a level. Weight in a distant band can pull a mark far out, and the centre too.", "Densities of states are of both spins, and are converged to about 5%, except beside narrow peaks and in dips. Those at the Fermi level are averaged over about 0.1 eV, so beside a steep edge they take in its tail.", "The rest of the states lies in shells that aren't named, such as most elements' outer s, or in no orbital, as between the atoms. Most metals' empty p shells aren't projected on, so their neighbours' counts and shares take in part of that weight.", "These states are calculated without spin–orbit coupling, which would split In 5p and Pt 5d."], "caution": "The crystal's structure or ground state is in some doubt; see the notes after the results.", "structure": {"cell": {"a": 7.465, "c": 3.548}, "sites": [["Mg", "3f", 0.3916, 0, 0], ["Pt", "1a", 0, 0, 0], ["Pt", "2d", "1/3", "2/3", 0.5], ["In", "3g", 0.7226, 0, 0.5]], "relaxed_in": "r²SCAN", "starting_structure": "a calculated one from the Alexandria database"}, "values": {"filled_shells": {"Pt 5d": {"electrons_per_atom": 9.2, "centre_eV": -3.29, "lower_mark_eV": -4.6, "upper_mark_eV": -2.0}, "In 5s": {"electrons_per_atom": 1.3, "centre_eV": -5.95, "lower_mark_eV": -8.6, "upper_mark_eV": -1.3}, "In 5p": {"electrons_per_atom": 2.5, "centre_eV": -3.43, "lower_mark_eV": -6.8, "upper_mark_eV": -0.5}}, "states_at_the_fermi_level_per_eV_per_atom": 0.32, "mean_states_per_eV_per_atom_in_ranges_from_the_fermi_level": {"−1.5 to 0 eV": 0.38, "−0.3 to 0 eV": 0.34, "0 to 0.3 eV": 0.31, "0 to 1.5 eV": 0.32}, "shares_at_the_fermi_level_percent": {"In 5p": 46, "Pt 5d": 17, "In 5s": 10, "the rest": 28}, "states_at_the_fermi_level_per_eV_per_atom_of_its_element": {"Pt 5d": 0.16, "In 5s": 0.095, "In 5p": 0.44}}, "ground_state": {"method": "r²SCAN", "program": "our DFT code", "energy_above_hull_meV_per_atom": 42, "magnetic_order": "none"}, "notes_on_the_results": {"notes": ["Within 1.5 eV of the Fermi level the density of states, per eV and atom and averaged over about 0.1 eV, is highest (0.51) at −0.95 eV. Within 1.5 eV of the Fermi level it is lowest (0.27) at +1.00 eV.", "The remaining notes are on the crystal's structure and ground state.", "Another structure of this formula, one from Alexandria in space group F-43m, lies 29 meV per atom below the crystal."]}, "run_times": {"this_property": ["Our DFT code, r²SCAN single point with density of states (9 atoms, 360 k-points, 1,900-point k-mesh for the density of states): 15 s on 16 vCPUs (AMD EPYC)."]}}